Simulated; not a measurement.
{"formula": "ScCuAuAl", "space_group": "F-43m", "property": "Mössbauer parameters", "of": {"nucleus": "197Au"}, "method": {"name": "r²SCAN", "program": "dft", "known_error": "In our tests on ten salts, and no alloy, its splittings missed the measured ones by 0.4 mm/s on average, and by as much where they were small."}, "notes": ["The parameters are for atoms at rest. They are calculated with harder PAW data than usual. Velocities are for the γ ray of 77.3 keV.", "The line was fitted to shifts from −1.47 to +2.45 mm/s, so one outside that range may be further off.", "The values leave out spin–orbit coupling."], "values": {"sites": {"Au": {"isomer_shift_mm_per_s": null, "quadrupole_splitting_mm_per_s": 0}}}, "structure": {"cell": {"a": 6.369}, "sites": [["Sc", "4a", 0, 0, 0], ["Cu", "4c", 0.25, 0.25, 0.25], ["Au", "4d", 0.75, 0.75, 0.75], ["Al", "4b", 0.5, 0.5, 0.5]], "relaxed_in": "r²SCAN", "starting_structure": "a calculated one from the Alexandria database"}, "ground_state": {"method": "r²SCAN", "program": "dft", "energy_above_hull_meV_per_atom": 48, "magnetic_order": "none"}, "notes_on_the_results": {"notes": ["At Au the isomer shift comes out as +5.00 mm/s.", "By Löwdin's projections, Au's d orbitals hold 9.55 electrons. These counts move charge from anions to cations, so they compare only between sites with like neighbours, and to about 0.03 electron.", "The isomer shift is against a source in Pt, from the density at the nucleus by a straight line that is fitted to the measured shifts of 12 sites. It misses those by nearly a fifth of their range, so the shift isn't given as a value."]}, "run_times": {"this_property": ["r²SCAN single point with electric field gradients, 2 runs (4 atoms, 800 eV cutoff): 36 s (18×18×18 k-mesh) and 82 s (25×25×25 k-mesh) on 4 vCPUs (AMD EPYC).", "r²SCAN single point (4 atoms, 15×15×15 k-mesh): 15 s on 4 vCPUs (AMD EPYC).", "Together these used 8.9 vCPU-minutes."]}}